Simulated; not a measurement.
{"formula": "SrCu4BiP2", "space_group": "P4/mmm", "property": "Bader charges", "method": {"name": "r²SCAN, with Bader's analysis of the density", "program": "our DFT code", "known_error": "In our tests on over 100 crystals, our DFT code's and VASP's mean charges of an element differed by 0.01 e in the median, and by about 0.3 e at most, in perchlorates, where our DFT code's match a calculation with all the electrons."}, "notes": ["A Bader charge is not an oxidation state: in a salt it's usually smaller, and in an alloy it also counts how the atoms share the space.", "Our own script averages the atoms' charges, and gives any maximum of the density on a bond between two like atoms of a non-metal or metalloid to those atoms.", "Electrons between the atoms, as in an electride, count as an atom's unless the density has a maximum there.", "The values leave out spin–orbit coupling."], "structure": {"cell": {"a": 3.949, "c": 9.474}, "sites": [["Sr", "1a", 0, 0, 0], ["Cu", "4i", 0, 0.5, 0.2897], ["Bi", "1b", 0, 0, 0.5], ["P", "2h", 0.5, 0.5, 0.1718]], "relaxed_in": "r²SCAN", "starting_structure": "a calculated one from the Alexandria database"}, "values": {"mean_charges_e": {"Sr": 1.45, "Cu": 0.12, "Bi": -0.03, "P": -0.95}, "mean_basin_volumes_Å3": {"Sr": 18.1, "Cu": 14.3, "Bi": 28.3, "P": 22.0}}, "ground_state": {"method": "r²SCAN", "program": "our DFT code", "energy_above_hull_meV_per_atom": 83, "magnetic_order": "none"}, "run_times": {"this_property": ["Our DFT code, r²SCAN single point with Bader charges (8 atoms, 588 k-points): 20 s on 4 vCPUs (AMD EPYC)."]}}